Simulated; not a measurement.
{"formula": "NaNO2", "space_group": "Imm2", "property": "piezoelectric response", "method": {"name": "r²SCAN, from the Berry phases and stresses of strained cells, the Born charges and the vibrations at Γ, at 0 K", "program": "dft", "known_error": "In our tests of r²SCAN on three crystals like wurtzite, d₃₃ was 2 to 20% from the measured one, and a soft crystal's coefficients, or those whose electrons' and atoms' parts largely cancel, can be much further off."}, "notes": ["The coefficients are the independent ones of one domain, in Voigt's notation, with x along a and y in the plane of a and b. e is for a held strain, and d for a free crystal. Both change sign in the inverted crystal.", "The remaining notes are on the crystal's structure and ground state.", "The gap in r²SCAN is typically 20 to 30% too narrow, by our tests."], "caution": "Some of these results are doubtful; see the notes after them.", "values": {"largest_longitudinal_e_C_per_m2": 0.11, "largest_longitudinal_d_pC_per_N": 8.9, "largest_shear_d_pC_per_N": 21.9, "size_of_hydrostatic_d_pC_per_N": 1.9, "largest_longitudinal_g_mV_m_per_N": 249, "largest_thickness_coupling_k2_percent": 1.1, "largest_shear_thickness_coupling_k2_percent": 6.5, "largest_clamped_film_e31f_C_per_m2": 0.22, "largest_harvesting_figure_GPa": 1.4, "e_C_per_m2": {"e15": 0.11, "e24": -0.13, "e31": 0.08, "e32": 0.11, "e33": -0.02}, "d_pC_per_N": {"d15": 21.9, "d24": -8.8, "d31": 1.6, "d32": 1.1, "d33": -0.8}, "elastic_constants_GPa": {"C11": 37.3, "C12": 24.7, "C13": 11.7, "C22": 78.9, "C23": 15.0, "C33": 71.5, "C44": 15.0, "C55": 5.1, "C66": 9.9}}, "structure": {"cell": {"a": 3.489, "b": 5.388, "c": 5.515}, "sites": [["Na", "2a", 0, 0, 0], ["N", "2a", 0, 0, 0.464], ["O", "4d", 0, 0.196, 0.5876]], "relaxed_in": "r²SCAN", "starting_structure": "a measured one from the Crystallography Open Database"}, "ground_state": {"method": "r²SCAN", "program": "dft", "energy_above_hull_meV_per_atom": 29, "magnetic_order": "none"}, "notes_on_the_results": {"notes": ["The longitudinal e is largest in size along (x, y, z) = (0.83, 0.00, 0.56), at +0.11 C/m². Of that, −0.03 comes from the electrons with the atoms held, and +0.14 from the atoms' shifts, to which the vibration at 167 cm⁻¹ (61% Na and 30% N, by kinetic energy) gives +0.14.", "A plate's most nearly longitudinal thickness vibration has a coupling k² of up to 1.1%, with the plate's normal along (x, y, z) = (0.85, 0.00, 0.53). Along it, the static permittivity with the cell held is 3.9, and the stiffness against stretching is 34 GPa. A shear thickness vibration's k² is up to 6.5%, with the normal along a. Its motion is along (x, y, z) = (0.00, 0.00, 1.00), with an e of 0.11 C/m² in size and a stiffness at zero field of 5.1 GPa. The static permittivity along that normal is 3.9.", "In a film that its substrate holds in the plane, the transverse coefficient e₃₁,f, which is the charge on its faces for a stretch in the plane, is up to 0.22 C/m² in size, with the film's normal along (x, y, z) = (0.96, 0.00, 0.28). With that normal, e₃₁,f is −0.22 C/m² for a stretch along (x, y, z) = (−0.28, 0.00, 0.96), against −0.01 for one across that. Of the −0.22, +0.02 comes from the electrons with the atoms held, and −0.24 from the atoms' shifts, to which the vibration at 167 cm⁻¹ (61% Na and 30% N, by kinetic energy) gives −0.36. The harvesting figure e₃₁,f²/ε is up to 1.4 GPa, with the normal along (x, y, z) = (0.96, 0.00, 0.29), where the film's relative permittivity is 4.0.", "In size, the largest longitudinal d is 8.9 pC/N, along (x, y, z) = (0.82, 0.00, 0.57). The largest voltage coefficient g of a plate with electrodes on its faces, which is d over the free crystal's permittivity, both along its normal, is 249 mV m/N, along (x, y, z) = (0.81, 0.00, 0.58). The largest shear coefficient of any cut is 21.9 pC/N in size, with the field along a, and the shear in a plane that contains the field. The hydrostatic coefficient, which is the polarisation that an equal pressure on all sides gives, is 1.9 pC/N in size. For a field along the polar axis, in whichever sense gives the larger result, the least of the three principal strain coefficients is −0.8 pC/N. That is no further from zero than its error of 0.8 pC/N, so its sign isn't settled.", "Without the outer atoms of its molecular groups or complex anions, the crystal is within 0.2 Å of having an inversion centre. So the effect rests on the orientation that those have here."]}, "run_times": {"this_property": ["r²SCAN DFPT Γ-point phonons, permittivity and Born charges with their ground state (4 atoms, 180 k-points, further k-points of its own for the field's response): 15 s on 4 vCPUs (AMD EPYC).", "r²SCAN single point with Berry-phase polarisation, 7 runs (4 atoms, 7×7×7 k-mesh): 6 to 8 s each on 4 vCPUs (AMD EPYC), summing to 47 s.", "Together these used 4.1 vCPU-minutes."]}}